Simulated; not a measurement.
{"formula": "ScNiIrSi2", "space_group": "I-4m2", "property": "magnetic ground state among collinear orders", "method": {"name": "r²SCAN", "program": "dft", "known_error": "On metals of V to Ni other than oxides and halides in our tests, it told rightly whether a magnet has a net moment or is an antiferromagnet in 82 of 96, made strong magnets' net moments 14% too large on average, and gave moments to 13 of 22 that have no magnetic order. Its competing phases and elements may have used any of our builds. Put on one zero, their energies agreed within 0.13 meV per atom in nine of ten, but about one magnetic run in fifty ended in another state."}, "notes": ["The moments are spins alone, and a site's is that within a sphere whose radius is about 0.4 of its atom's shortest bond.", "The values with spin–orbit coupling rest on a further run, with no atom moved and the spins started along c. All the others leave it out.", "Plain r²SCAN's moments in the antiferromagnetic metals that we tested were about right where the measured ones are large, but 1 to 2 μB too high where those are about 2 μB or less. Plain r²SCAN also gives moments, small or large, to many metals that have no magnetic order."], "caution": "Some of these results are doubtful; see the notes after them.", "structure": {"cell": {"a": 3.856, "c": 9.878}, "sites": [["Sc", "2a", 0, 0, 0], ["Ni", "2c", 0, 0.5, 0.25], ["Ir", "2d", 0, 0.5, 0.75], ["Si", "4e", 0, 0, 0.383]], "relaxed_in": "r²SCAN", "starting_structure": "a calculated one from the Open Quantum Materials Database"}, "values": {"magnetic_order": "antiferromagnetic", "kind_of_order_is_decided_in_this_method": true, "net_moment_μB_per_formula_unit": 0.0, "site_moments_μB": {"Ni": [0.25, -0.25]}, "with_spin_orbit": {"sizes_of_spin_moments_μB": {"Ni": 0.23}}, "without_it_on_the_same_k_points": {"sizes_of_spin_moments_μB": {"Ni": 0.24}}, "list_of_orders": [{"order": "the ground state's order (spins opposed in all of the Ni–Ni pairs at 3.85 Å and half at 5.65 Å)", "energy_meV_per_magnetic_atom": -2.8}, {"order": "parallel spins", "energy_meV_per_magnetic_atom": 0}, {"order": "spins opposed in none of the Ni–Ni pairs at 3.85 Å and all at 5.65 Å", "energy_meV_per_magnetic_atom": 0.1}, {"order": "no moments", "energy_meV_per_magnetic_atom": 3.7}]}, "ground_state": {"method": "r²SCAN", "program": "dft", "energy_above_hull_meV_per_atom": 33}, "notes_on_the_results": {"notes": ["By their coarse meshes of k-points, the list's energies can be several meV off.", "Spins are opposed in all of the Ni–Ni pairs at 3.86 Å and in none at 5.45 Å. The spins form alternating (110) layers, 2.7 Å apart. DFT often gives a metal weak moments that the real one lacks, so this one's may not be real.", "This is the lowest state found from five collinear starts. The list's distances and energies, per Ni, are from rougher runs with fewer k-points, on the structure relaxed from parallel spins. With the two compared states relaxed and with the full k-points, this state lies 4.1 meV per Ni below parallel spins."]}}